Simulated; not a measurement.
{"formula": "NaBiH2F8", "space_group": "P-1", "property": "refractive index and optical absorption", "method": {"name": "r²SCAN+rVV10 by independent particles, moved to HSE06's gap, without excitons, local fields, phonons or spin–orbit coupling", "program": "dft", "known_error": "In our tests on 54 crystals with direct gaps over 1.2 eV, it missed the refractive index measured below the gap by 3% on average, while Abbe numbers were about a quarter too high, and absorption near the edge was often only half the measured."}, "notes": ["Local fields would lower the index and the absorption most for light polarised perpendicular to its chains. If p, d or f levels of Bi form a band edge, spin–orbit coupling mixes them, which can brighten a weak or forbidden transition, though not one that parity forbids, and can shrink the spread between polarisations.", "The onsets rest on HSE06's gap, which is too narrow in such halides, and leave out excitons, which lower a real edge and so take back part of that error. In our tests on five, that gap lay from 1.5 eV under the measured edge of absorption to 0.3 above it.", "The remaining notes are on the crystal's structure and ground state.", "The gap of a halide in r²SCAN+rVV10 is typically 25 to 35% too narrow, by our tests."], "values": {"refractive_index_at_long_wavelengths": 1.48, "electronic_permittivity": 2.2, "refractive_index_at_589_nm": 1.5, "refractive_index_at_589_nm_by_polarisation": {"at 40° from a": 1.47, "at 34° from c": 1.5, "at 44° from b": 1.52}, "birefringence_at_long_wavelengths": 0.052, "birefringence_at_589_nm": 0.054, "abbe_number": 41, "onset_of_direct_absorption_at_1_per_μm_eV": 5.17, "onset_above_band_gap_eV": 0.05, "onset_of_direct_absorption_at_10_per_μm_eV": 5.59, "direct_absorption_at_589_nm_per_μm": 0, "efficiency_of_an_ideal_solar_cell_0.5_μm_thick_by_direct_absorption_percent": 0.0}, "structure": {"cell": {"a": 4.7, "b": 4.797, "c": 6.949, "alpha": 86.31, "beta": 90.38, "gamma": 74.63}, "sites": [["Na", "1a", 0, 0, 0], ["Bi", "1b", 0, 0, 0.5], ["H", "2i", 0.3011, 0.4271, 0.8459], ["F", "2i", 0.2249, 0.7824, 0.2877], ["F", "2i", 0.2294, 0.7485, 0.7278], ["F", "2i", 0.2671, 0.2565, 0.5051], ["F", "2i", 0.303, 0.2944, 0.9531]], "relaxed_in": "r²SCAN+rVV10", "starting_structure": "a calculated one from the Alexandria database"}, "ground_state": {"method": "r²SCAN+rVV10", "program": "dft", "energy_above_hull_meV_per_atom": 38, "magnetic_order": "none"}, "notes_on_the_results": {"notes": ["Every transition is moved up by 1.46 eV, which makes the least direct gap 5.16 eV, as in HSE06. The band gap in HSE06 is 5.12 eV, and without phonons nothing is absorbed between the two.", "The transition across r²SCAN+rVV10's least direct gap, at Γ, is weak: its Kane energy 2|p|²/m is 0.57 eV, as a mean over polarisations. The first transition at that point whose mean Kane energy is 1 eV or more lies 2.78 eV higher.", "Some polarisation reaches 1 per μm at 5.16 eV, and at 5.48 eV all of them do, a spread of 0.32 eV. The first polarisation lies at 43° from a and the last at 37° from b, 89° apart.", "Up to 12 eV, the mean ε₂, smoothed by 0.1 eV, has peaks of 1.5 at 6.0 eV, 0.82 at 7.0 eV, 4.9 at 8.6 eV and 0.13 at 10.5 eV."]}, "run_times": {"this_property": ["HSE06 single point with band energies (12 atoms, 40 k-points, bands at 5 k-points): 7 s on 16 vCPUs (AMD EPYC).", "r²SCAN+rVV10 single point with independent-particle optics (12 atoms, 120 k-points, 60-point k-mesh for the optics, 76 bands, k·p interpolation between the k-points): 8 s on 16 vCPUs (AMD EPYC).", "r²SCAN+rVV10 single point with independent-particle optics (12 atoms, 120 k-points, 1 k-point for the optics, 21 empty bands): 6 s on 16 vCPUs (AMD EPYC).", "Together these used 5.6 vCPU-minutes."]}}